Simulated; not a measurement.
{"material": "amorphous Ca₀.₇Y₀.₃O₁.₁₅ on 4H-SiC", "family": "amorphous insulators on GaN and silicon carbide", "design": {"channel": "4H-SiC", "host": "Ca", "guest": "Y", "share": 0.3, "nitrogen": 0}, "what": "one cell of amorphous Ca₀.₇Y₀.₃O₁.₁₅", "formula": "Ca33Y14O54", "method": "Quenched from the melt with the learned potential PET-MAD, which also gave the vibrations, and relaxed with its cell in r²SCAN (our DFT code). The gap with vibrations is from one snapshot, so its difference from the gap at rest is noisy. A gap is at Γ. It passes over one filled level for every 20 anions, and up to as many empty ones that are spread over fewer than ten atoms. Our DFT code is version 0.2.0, and VASP is version 6.6.1, in our patched build r10. PET-MAD gives forces in two ways, as the gradient of its energy and by a quicker direct prediction, which needn't agree with it. This cell was quenched with the gradient, and the glasses in the method's own check against measurements with the direct forces. The optical permittivity is from r²SCAN in VASP.", "check_against_measurements": {"summary": "Barriers for holes were compared with 18 photoemission values from three groups, mostly of simple oxides on GaN. A change of insulator within one group's values was 0.63 eV off, against 1.03 eV for predicting no change, but among the metal oxides alone it was hardly better than predicting no change. Barriers for electrons failed the same check (1.6 eV off, no better than no change), and oxynitrides, the interface's own dipole and the other properties are unchecked.", "properties": {"barrier for holes": {"bar": "missed, with an error in a change of 0.63 eV, where 0.5 was allowed and predicting no change gives 1.03", "least_change_taken_as_resolved": "0.65 eV"}}, "failed": {"barrier for electrons": "an error in a change of 1.63 eV, against a bar of 0.50 and 1.60 for predicting no change"}}, "known_limit": "Against 12 measured cases on GaN and SiC, ten of this method's conduction edges were within about 0.8 eV, as often high as low. MgO's was about 3 eV too low, and that of an oxide of Al and Ti 1.5 eV too high. So a change in the barrier for electrons between insulators was no better than predicting none.", "caveats": ["By our own rule, a cell is partly crystallised if its cations' strongest Bragg peak is over half a perfect crystal's. Glassy ones have 0.15 to 0.4 of it, and some lie between.", "The hybrid's gaps of these glasses can miss those of real films by about 2 eV either way. Silica's is 9.9 eV against a measured 8.9 (Afanas'ev and Stesmans, 2000), and MgO's barriers on GaN are 2.3 eV for holes and 0.1 for electrons, against a measured 1.2 and 2.8 (Supardan and colleagues, 2019)."], "quench_ps": 13.8, "partly_crystallised": false, "density_g_cm3": 3.578, "optical_permittivity_zz": 3.456, "gap_ev": {"r2scan": 3.394, "hse06": 4.33, "dielectric_dependent_pbe0": 5.396, "dielectric_dependent_pbe0_with_vibrations": 5.248}, "cations": {"Ca": {"anions_around": 5.273, "median_bond_angstrom": 2.352}, "Y": {"anions_around": 5.643, "median_bond_angstrom": 2.245}}, "largest_force_left_ev_angstrom": 0.04, "structure_from_learned_potential": {"lattice_angstrom": [[11.721, 0.0, 0.0], [0.0, 11.721, 0.0], [0.0, 0.0, 11.721]], "sites_fractional": [["O", 0.4932, 0.9211, 0.0659], ["Ca", 0.5054, 0.0519, 0.4685], ["Ca", 0.9533, 0.36, 0.886], ["Ca", 0.5089, 0.5772, 0.7936], ["Y", 0.0953, 0.3798, 0.207], ["O", 0.4563, 0.7011, 0.9389], ["Y", 0.0111, 0.1265, 0.4158], ["Ca", 0.0384, 0.6395, 0.4921], ["Ca", 0.4028, 0.2968, 0.2605], ["Ca", 0.8821, 0.233, 0.1235], ["O", 0.5709, 0.4127, 0.6803], ["O", 0.9381, 0.9981, 0.5245], ["Ca", 0.2738, 0.9169, 0.4523], ["Ca", 0.9478, 0.3525, 0.5994], ["O", 0.1125, 0.4987, 0.6022], ["O", 0.443, 0.9354, 0.8179], ["O", 0.2214, 0.9614, 0.641], ["O", 0.0666, 0.2838, 0.0377], ["Ca", 0.5627, 0.0515, 0.7306], ["O", 0.9263, 0.073, 0.029], ["Ca", 0.0513, 0.8728, 0.9809], ["Ca", 0.9837, 0.5947, 0.7501], ["O", 0.1989, 0.7717, 0.8809], ["O", 0.9677, 0.9737, 0.8277], ["O", 0.7968, 0.284, 0.9658], ["Y", 0.439, 0.2987, 0.7716], ["O", 0.5416, 0.2113, 0.3735], ["Y", 0.2045, 0.3849, 0.472], ["O", 0.9424, 0.6984, 0.33], ["Ca", 0.7083, 0.5293, 0.5912], ["O", 0.8374, 0.4814, 0.7771], ["O", 0.8851, 0.5227, 0.5207], ["Ca", 0.3252, 0.8165, 0.0402], ["O", 0.3685, 0.4462, 0.868], ["Y", 0.0724, 0.8223, 0.2737], ["O", 0.1262, 0.9869, 0.3418], ["O", 0.6629, 0.7101, 0.7703], ["Ca", 0.7045, 0.3475, 0.8082], ["Y", 0.8056, 0.99, 0.1558], ["Y", 0.2631, 0.6049, 0.26], ["O", 0.8756, 0.0833, 0.2939], ["Y", 0.842, 0.5211, 0.3441], ["Ca", 0.0388, 0.918, 0.6595], ["O", 0.213, 0.9925, 0.0329], ["Y", 0.2444, 0.4975, 0.7312], ["O", 0.6758, 0.9195, 0.2739], ["Ca", 0.7306, 0.2451, 0.3423], ["O", 0.3834, 0.0112, 0.3292], ["O", 0.4388, 0.6555, 0.2144], ["Ca", 0.2501, 0.156, 0.6522], ["O", 0.6804, 0.4312, 0.4133], ["O", 0.5722, 0.645, 0.4973], ["Ca", 0.59, 0.7779, 0.1833], ["O", 0.9491, 0.8644, 0.147], ["O", 0.2241, 0.7296, 0.4082], ["O", 0.4515, 0.166, 0.6227], ["O", 0.2727, 0.1985, 0.845], ["O", 0.6687, 0.9789, 0.5557], ["O", 0.3495, 0.6442, 0.6832], ["Ca", 0.7483, 0.5969, 0.9162], ["O", 0.1225, 0.502, 0.3465], ["O", 0.5675, 0.1975, 0.8605], ["O", 0.1075, 0.2393, 0.5422], ["Y", 0.5802, 0.8401, 0.9169], ["O", 0.877, 0.2241, 0.7513], ["Ca", 0.4552, 0.5332, 0.0406], ["Ca", 0.2392, 0.3487, 0.9717], ["Ca", 0.5027, 0.3392, 0.5155], ["Ca", 0.1302, 0.6209, 0.9865], ["O", 0.2293, 0.4851, 0.1133], ["Ca", 0.5315, 0.0556, 0.2056], ["Y", 0.3886, 0.6622, 0.5051], ["O", 0.91, 0.3783, 0.2457], ["Ca", 0.8391, 0.819, 0.8056], ["O", 0.4218, 0.8391, 0.5619], ["Ca", 0.8123, 0.1047, 0.6105], ["O", 0.1106, 0.4755, 0.8598], ["O", 0.5235, 0.4127, 0.1757], ["Ca", 0.1012, 0.1138, 0.94], ["Y", 0.3153, 0.8306, 0.7405], ["O", 0.7175, 0.7783, 0.0285], ["Ca", 0.6069, 0.2904, 0.0442], ["O", 0.1995, 0.264, 0.3051], ["Y", 0.8224, 0.1026, 0.8842], ["O", 0.6975, 0.1519, 0.1479], ["O", 0.9546, 0.7515, 0.6559], ["O", 0.4005, 0.1824, 0.1125], ["O", 0.1762, 0.7333, 0.1455], ["Ca", 0.7995, 0.9178, 0.4182], ["O", 0.9403, 0.6793, 0.9413], ["O", 0.3772, 0.4818, 0.4013], ["O", 0.7128, 0.6179, 0.2377], ["Ca", 0.6038, 0.8024, 0.6049], ["Ca", 0.2469, 0.0802, 0.2147], ["Ca", 0.3875, 0.072, 0.9591], ["O", 0.8582, 0.2314, 0.4861], ["O", 0.7094, 0.966, 0.8239], ["Y", 0.562, 0.5332, 0.3101], ["O", 0.3195, 0.3616, 0.6259], ["O", 0.609, 0.4713, 0.9307], ["Ca", 0.8583, 0.7034, 0.1331]]}, "structure_after_r2scan": {"lattice_angstrom": [[11.559, 0.103, 0.193], [0.103, 11.638, -0.326], [0.193, -0.326, 11.851]], "sites_fractional": [["O", 0.4892, 0.926, 0.0703], ["Ca", 0.5287, 0.046, 0.4561], ["Ca", 0.9604, 0.3465, 0.8692], ["Ca", 0.5057, 0.5698, 0.7979], ["Y", 0.0969, 0.3735, 0.2075], ["O", 0.4453, 0.6953, 0.9445], ["Y", 0.0185, 0.13, 0.4104], ["Ca", 0.0428, 0.6409, 0.4975], ["Ca", 0.4067, 0.3155, 0.2554], ["Ca", 0.8835, 0.2637, 0.1068], ["O", 0.5754, 0.4028, 0.6761], ["O", 0.9274, 0.9803, 0.4821], ["Ca", 0.2819, 0.9163, 0.454], ["Ca", 0.9359, 0.3514, 0.5968], ["O", 0.1187, 0.5047, 0.6061], ["O", 0.4403, 0.9196, 0.8191], ["O", 0.2082, 0.9639, 0.6447], ["O", 0.0695, 0.2849, 0.028], ["Ca", 0.5605, 0.0348, 0.7312], ["O", 0.9257, 0.0694, 0.0234], ["Ca", 0.0298, 0.8763, 0.9778], ["Ca", 0.9885, 0.5938, 0.7506], ["O", 0.187, 0.771, 0.8904], ["O", 0.9589, 0.9639, 0.8188], ["O", 0.7976, 0.2828, 0.9509], ["Y", 0.4437, 0.2884, 0.7663], ["O", 0.5416, 0.2141, 0.3673], ["Y", 0.2032, 0.3817, 0.4712], ["O", 0.9373, 0.7155, 0.3516], ["Ca", 0.7062, 0.5272, 0.5921], ["O", 0.8495, 0.4656, 0.7664], ["O", 0.8873, 0.5225, 0.519], ["Ca", 0.3135, 0.819, 0.0403], ["O", 0.3696, 0.4416, 0.8638], ["Y", 0.0706, 0.8265, 0.2846], ["O", 0.1414, 0.9897, 0.3417], ["O", 0.6652, 0.6922, 0.7708], ["Ca", 0.7081, 0.3361, 0.7975], ["Y", 0.8371, 0.0269, 0.1823], ["Y", 0.2608, 0.604, 0.2653], ["O", 0.9312, 0.1673, 0.2601], ["Y", 0.8479, 0.5412, 0.3458], ["Ca", 0.0233, 0.9257, 0.6406], ["O", 0.2187, 0.9986, 0.0371], ["Y", 0.2469, 0.4935, 0.7345], ["O", 0.6916, 0.9472, 0.2826], ["Ca", 0.7315, 0.2615, 0.3376], ["O", 0.4045, 0.9919, 0.3263], ["O", 0.4383, 0.6608, 0.2285], ["Ca", 0.2494, 0.1545, 0.6496], ["O", 0.6887, 0.4415, 0.4052], ["O", 0.5606, 0.6359, 0.5108], ["Ca", 0.5735, 0.8023, 0.2027], ["O", 0.9459, 0.8683, 0.1599], ["O", 0.2156, 0.7309, 0.4148], ["O", 0.4584, 0.1525, 0.619], ["O", 0.2774, 0.1933, 0.8416], ["O", 0.6649, 0.9509, 0.563], ["O", 0.3452, 0.6434, 0.6925], ["Ca", 0.7497, 0.5872, 0.9141], ["O", 0.1183, 0.4977, 0.3517], ["O", 0.569, 0.1902, 0.8565], ["O", 0.103, 0.2394, 0.5436], ["Y", 0.5755, 0.8282, 0.9277], ["O", 0.8673, 0.2011, 0.7366], ["Ca", 0.4632, 0.5396, 0.048], ["Ca", 0.2398, 0.3516, 0.9666], ["Ca", 0.4975, 0.3395, 0.5139], ["Ca", 0.1185, 0.6231, 0.993], ["O", 0.2379, 0.4717, 0.1242], ["Ca", 0.5443, 0.071, 0.2024], ["Y", 0.3741, 0.6558, 0.5144], ["O", 0.9152, 0.438, 0.2001], ["Ca", 0.8352, 0.8103, 0.7946], ["O", 0.4063, 0.8316, 0.5699], ["Ca", 0.8016, 0.0921, 0.5865], ["O", 0.1094, 0.475, 0.862], ["O", 0.5391, 0.4242, 0.1779], ["Ca", 0.1083, 0.1098, 0.9426], ["Y", 0.2974, 0.8331, 0.7449], ["O", 0.6889, 0.7417, 0.0416], ["Ca", 0.6086, 0.2928, 0.0382], ["O", 0.2057, 0.261, 0.3081], ["Y", 0.818, 0.0918, 0.8801], ["O", 0.7089, 0.1682, 0.1516], ["O", 0.9632, 0.7495, 0.6538], ["O", 0.4153, 0.1879, 0.1126], ["O", 0.1751, 0.727, 0.1548], ["Ca", 0.7882, 0.852, 0.4145], ["O", 0.9325, 0.6884, 0.9394], ["O", 0.3757, 0.4792, 0.4013], ["O", 0.71, 0.6643, 0.283], ["Ca", 0.583, 0.7922, 0.6256], ["Ca", 0.2644, 0.0765, 0.2201], ["Ca", 0.3943, 0.0713, 0.961], ["O", 0.8483, 0.228, 0.4815], ["O", 0.7, 0.9508, 0.8356], ["Y", 0.5653, 0.5485, 0.3196], ["O", 0.3206, 0.3531, 0.6215], ["O", 0.6084, 0.4642, 0.927], ["Ca", 0.8425, 0.7115, 0.1376]]}, "run_times": ["r²SCAN and HSE06 on the channel's crystal in our DFT code (8 atoms): 8 s on 16 vCPUs (Intel Xeon).", "melt and quench of the insulator on the channel with PET-MAD, 10 runs (281 atoms): 476 to 1,694 s each on 16 vCPUs (AMD EPYC, Intel Xeon).", "r²SCAN relaxation of the stack in our DFT code, 10 runs (377 atoms): 290 to 853 s each on 16 vCPUs (Intel Xeon).", "melt, quench and vibrations of the glass with PET-MAD, on its energy's gradient, 6 runs (101 atoms): 2,936 to 5,643 s each on 4 vCPUs (AMD EPYC, Intel Xeon).", "r²SCAN relaxation of the glass in our DFT code, 6 runs (101 atoms): 200 to 894 s each on 16 vCPUs (AMD EPYC, Intel Xeon).", "levels of the glass in our DFT code, once with HSE06 and twice with dielectric-dependent PBE0, 6 runs (101 atoms): 203 to 677 s each on 16 vCPUs (AMD EPYC, Intel Xeon)."]}